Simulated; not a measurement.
{"formula": "FePd2Pt", "space_group": "P2_1/m", "property": "relaxed structure and formation energy", "method": {"name": "r²SCAN", "program": "dft", "known_error": "On magnetic metals in our tests, it missed measured formation enthalpies by 0.08 eV per atom and volumes by 2% on average. Its competing phases and elements may have used any of our builds. Put on one zero, their energies agreed within 0.13 meV per atom in nine of ten, but about one magnetic run in fifty ended in another state."}, "notes": ["A learned potential took the relaxation's first steps, and DFT finished it. No distortion of lower symmetry was looked for, except any that an order of spins or orbitals brings, so the crystal may be unstable against one.", "The values with spin–orbit coupling rest on a further run, with no atom moved and the spins started along c. All the others leave it out.", "The hull is built from a list of measured and predicted phases of these elements, in the same method. Most of those were relaxed by a learned potential and then loosely by DFT, which in a few left the potential's cell as it was.", "In our tests the cohesive energies of 22 transition metals missed by 0.4 eV per atom on average, and a compound carries its elements' errors in proportion.", "The states at the Fermi level are averaged over about 0.1 eV.", "A label such as Pd1 counts that element's sites, in the structure's order.", "The formation energy is relative to ferromagnetic bcc Fe, fcc Pd (ferromagnetic in r²SCAN, unlike the real metal; the moments lower that metal by about 10 meV per Pd atom) and fcc Pt.", "Our list of phases has no other structure of this formula, so none was compared.", "r²SCAN puts the magnetic metals Cr, Fe and Co too low in energy beside many of their compounds, so one that has been made can seem unstable, most of all where that element is among its competing phases. In our tests, the formation energies of CoSb, Co₂P, Zr₂Co, HfCo₂, FeGe, FeSi and Cr₃Si lay about 0.1 to 0.2 eV per atom above measured ones, but those of Pt's alloys with Cr or Fe (CrPt₃, FePt, FePt₃ and Fe₃Pt) lay about as far below.", "r²SCAN can give a metal moments that are too large, or that the real one lacks, and can choose the wrong order."], "structure": {"cell": {"a": 5.454, "b": 3.871, "c": 5.51, "beta": 93.41}, "sites": [["Fe", "2e", 0.1454, 0.25, 0.3581], ["Pd", "2e", 0.1127, 0.25, 0.8602], ["Pd", "2e", 0.6229, 0.25, 0.8768], ["Pt", "2e", 0.6521, 0.25, 0.3903]], "relaxed_in": "r²SCAN", "before_relaxation": {"source": "a calculated one from the Alexandria database", "space_group": "P2_1/m", "cell": {"a": 5.512, "b": 3.878, "c": 5.562, "beta": 92.9}, "sites": [["Fe", "2e", 0.1441, 0.25, 0.3597], ["Pd", "2e", 0.1139, 0.25, 0.8586], ["Pd", "2e", 0.6246, 0.25, 0.8759], ["Pt", "2e", 0.6487, 0.25, 0.3895]]}}, "values": {"formation_energy_eV_per_atom": -0.207, "energy_above_hull_meV_per_atom": 6, "cohesive_energy_eV_per_atom": 4.84, "band_gap_eV": 0.0, "states_at_fermi_level_per_eV_per_atom": 0.56, "unenhanced_sommerfeld_coefficient_mJ_per_K2_per_mol_of_atoms": 1.32, "density_g_per_cm3": 13.27, "volume_Å3_per_atom": 14.51, "magnetic_order": "ferromagnetic", "kind_of_order_is_decided_in_this_method": true, "net_moment_μB_per_formula_unit": 4.4, "formation_energy_with_spin_orbit_eV_per_atom": -0.198, "band_gap_with_spin_orbit_eV": 0.0, "states_at_fermi_level_with_spin_orbit_per_eV_per_atom": 0.56, "dimensions_of_bonding": 3, "is_polar": false, "nearest_neighbours_Å": {"Fe–Pt": 2.59, "Fe–Pd": 2.64, "Pd–Pd": 2.68}, "neighbours": {"Fe": "4 Pt (2 at 2.59, 1 at 2.71 and 1 at 2.76 Å), 6 Pd at 2.64 to 2.78 Å and 2 Fe at 3.00 Å [cuboctahedron]", "Pd1": "4 Fe (2 at 2.64, 1 at 2.74 and 1 at 2.78 Å), 6 Pd at 2.68 to 2.80 Å and 2 Pt at 2.74 Å [cuboctahedron]", "Pd2": "6 Pd at 2.68 to 2.78 Å, 2 Fe at 2.69 Å and 4 Pt (1 at 2.70, 2 at 2.81 and 1 at 2.82 Å) [cuboctahedron]", "Pt": "4 Fe (2 at 2.59, 1 at 2.71 and 1 at 2.76 Å), 6 Pd at 2.70 to 2.82 Å and 2 Pt at 2.86 Å [cuboctahedron]"}, "lowest_mixture_of_other_formulas": [{"formula": "Fe2Pd7", "space_group": "Fmmm", "share_of_atoms": 0.5, "formation_energy_eV_per_atom": -0.157, "structure_is_by_analogy": true}, {"formula": "FePdPt2", "space_group": "P4/mmm", "share_of_atoms": 0.444, "formation_energy_eV_per_atom": -0.261, "structure_is_by_analogy": true}, {"formula": "FePt", "space_group": "P4/mmm", "share_of_atoms": 0.056, "formation_energy_eV_per_atom": -0.341, "structure_is_from": "the Materials Project"}], "energy_above_that_mixture_meV_per_atom": 6}, "run_times": {"relaxation_and_ground_state": ["The learned potential PET-OMat, first guess at the structure, which DFT may not use (8 atoms): 11 s on 4 vCPUs (AMD EPYC).", "r²SCAN single point, 2 runs (8 atoms): 12 s (72 k-points, spin-polarised) and 12 s (360 k-points, light settings) on 4 vCPUs (AMD EPYC).", "r²SCAN single point, 19 runs (spin-polarised): from 8 s (8 atoms, 360 k-points, light settings) to 51 s (16 atoms, 360 k-points) on 16 vCPUs, summing to 6.2 min.", "r²SCAN relaxation, 3 runs (spin-polarised): from 24 s (8 atoms, 756 k-points, 4 steps) to 32 s (8 atoms, 336 k-points, 5 steps) on 16 vCPUs, summing to 81 s.", "r²SCAN single point with band energies (8 atoms, 756 k-points, bands at 510 k-points, spin-polarised): 33 s on 16 vCPUs (Intel Xeon).", "r²SCAN single point with density of states (8 atoms, 180 k-points, 1,440-point k-mesh for the density of states, spin-polarised): 24 s on 16 vCPUs (AMD EPYC).", "r²SCAN+SOC single point with density of states (8 atoms, 180 k-points, 1,440-point k-mesh for the density of states): 60 s on 16 vCPUs (AMD EPYC).", "Together these used 2.6 vCPU-hours."]}}